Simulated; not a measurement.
{"formula": "Hf2PdCu3Al2", "space_group": "P-4m2", "property": "optical response and colour of a metal", "method": {"name": "r²SCAN", "program": "dft", "known_error": "In our tests on 21 metals, its reflectance near 633 nm missed the measured one by 4 percentage points in the median, but by 19 to 28 in copper, TiN and AuAl₂, and in an earlier test by 38 in VN."}, "notes": ["The spectrum is that of independent particles, without local fields or spin–orbit coupling. The free electrons' damping isn't calculated, but taken as 0.1 eV. The transitions between bands are smeared by 0.1 eV, and their lifetimes, which would smooth peaks and dips, are left out.", "A reflectance is a flat surface's at normal incidence, and the colour is that of its mirror reflection in daylight. They and ε are means over polarisations. The film is free-standing and has that mean ε, and the sunlight is AM1.5G. The sphere is far smaller than the wavelength, and a value for a range is a mean over photon energy. The dip is the lowest clear local minimum from 390 to 750 nm, and its place is only rough.", "r²SCAN puts the filled d bands of Cu too high, so any transitions from them begin too low, in a true metal by some tenths of an eV.", "The lowest plasmon is taken as the first energy at which ε₁ rises through zero with an ε₂ under 2, or under 5 if that zero is sharp. The strongest peak of energy loss can lie far higher. Over 8 eV ε₁ often grazes zero, so the plasmon can be many eV wide, and another zero could have counted. Its energy hasn't been tested against measurement."], "values": {"unscreened_plasma_energy_of_free_electrons_eV": 4.34, "polarisation_of_plasmon_and_onset": "none, as they are those of the mean ε", "lowest_plasmon_eV": 15.87, "interband_onset_eV": null, "reflectance_percent": {"450 nm": 37, "550 nm": 45, "633 nm": 53, "650 nm": 53}, "permittivity_at_633_nm": {"ε1": -1.8, "ε2": 16}, "dip_in_reflectance": {"wavelength_nm": 430, "reflectance_percent": 36}, "interband_ε2": {"0.5 eV": 38, "0.75 eV": 25, "1 eV": 26, "1.25 eV": 24, "1.5 eV": 23, "2 eV": 15, "3 eV": 9.8, "5 eV": 11}, "plasmonic_quality_−ε1/ε2_at_633_nm": 0.11, "colour_CIELAB": {"L*": 73, "a*": 4, "b*": 10, "C*": 11}, "sunlight_absorbed_by_an_opaque_piece_percent": 47, "daylight_through_a_10_nm_film_percent": 34, "width_of_hyperbolic_range_eV": 0.0, "absorption_of_a_small_sphere_in_water_um2_per_um3": {"400 to 700 nm": 17, "700 to 1350 nm": 6.0}, "mean_interband_ε2_from_800_to_2500_nm": 26}, "structure": {"cell": {"a": 4.403, "c": 6.219}, "sites": [["Hf", "2g", 0, 0.5, 0.2573], ["Pd", "1a", 0, 0, 0], ["Cu", "1b", 0.5, 0.5, 0], ["Cu", "1c", 0.5, 0.5, 0.5], ["Cu", "1d", 0, 0, 0.5], ["Al", "2g", 0, 0.5, 0.747]], "relaxed_in": "r²SCAN", "starting_structure": "a calculated one from the Open Quantum Materials Database"}, "ground_state": {"method": "r²SCAN", "program": "dft", "energy_above_hull_meV_per_atom": 16, "magnetic_order": "none"}, "notes_on_the_results": {"notes": ["The mean ε₁ first rises through zero at 1.14 eV, but with an ε₂ of 25 that is too damped to count as a plasmon. The lowest zero that is sharp, or has little loss, is the plasmon at 15.87 eV.", "Up to 8 eV, the mean ε₂ of the transitions between bands has a local peak of 14 at 3.7 eV. It is already over 1 at 0.3 eV, the lowest energy that is looked at, so no onset is given. A clear window, in which it stays under 1 just above the plasmon, is looked for only where the plasmon lies under 5 eV.", "Between 0.5 and 5 eV, a small sphere of it in water absorbs with its most prominent peak at 2.40 eV, where its cross-section for each volume is 20 μm² per μm³ and ε is 1.4 + 10i. By 5 eV that cross-section has risen further, to 42. The sphere's plasmon needs ε₁ near −3.5 and a small ε₂.", "From 1.40 eV to 1.60 eV, ε₁ is negative for one polarisation and positive for another, and that is the widest of several such stretches. But to count as hyperbolic it has to be larger in size than ε₂ in both, and no such range is 0.05 eV wide. Within that stretch it comes nearest at 1.53 eV, where ε is 0.83 + 23i across c and −0.78 + 22i along c."]}, "run_times": {"this_property": ["r²SCAN single point with independent-particle optics (8 atoms, 490 k-points, 245-point k-mesh for the optics, 121 bands, k·p interpolation between the k-points): 83 s on 4 vCPUs (AMD EPYC)."]}}